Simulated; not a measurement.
{"formula": "FeP4", "space_group": "P2_1/c", "property": "an insulator's quasiparticle gap, as photoemission measures it", "method": {"name": "G₀W₀, starting from the crystal as relaxed in r²SCAN", "program": "dft", "settings": {"start": "HSE06"}, "as_run": ["G₀W₀ from HSE06, by the DFT code, on the structure that r²SCAN relaxed in the DFT code, with the screening's full dependence on frequency and without spin–orbit coupling or phonons."], "by_quantity": ["band gap, least direct gap: G₀W₀ from HSE06"], "in_general": "One step of many-body perturbation theory corrects a starting functional's band edges for screened exchange and correlation. Excitons, phonons and spin–orbit coupling, which usually lower absorption edges, are left out. Started from r²SCAN it averaged 0.1 eV above 24 simple solids' measured gaps, and started from HSE06 0.3, scattering by 0.2. Those tests extrapolated the basis, where this calculation takes the DFT code's correction for it, and their errors needn't hold where compact d or f levels form a band edge. The DFT code calculates the quasiparticle levels. Our own scripts extrapolate them in k-points, apply the DFT code's correction for the incomplete basis, interpolate the corrections onto the crystal's denser bands, and for heavy atoms may estimate spin–orbit coupling from its effect in r²SCAN."}, "notes": ["G₀W₀ from HSE06, by the DFT code, on the structure that r²SCAN relaxed in the DFT code, with the screening's full dependence on frequency and without spin–orbit coupling or phonons."], "caution": "Some of these results are doubtful; see the notes after them.", "values": {"band_gap_by_G₀W₀_from_HSE06_in_eV": 1.87, "least_direct_gap_by_G₀W₀_from_HSE06_in_eV": 1.91, "excess_of_the_least_direct_gap_over_the_band_gap_by_G₀W₀_from_HSE06_in_eV": 0.04}, "structure": {"cell": {"a": 4.615, "b": 13.641, "c": 6.997, "beta": 101.57}, "sites": [["Fe", "2a", 0, 0, 0], ["Fe", "4e", 0.1426, 0.1695, 0.3812], ["P", "4e", 0.0725, 0.7249, 0.8644], ["P", "4e", 0.1961, 0.5535, 0.2506], ["P", "4e", 0.2636, 0.6129, 0.6953], ["P", "4e", 0.3455, 0.1072, 0.1465], ["P", "4e", 0.3686, 0.056, 0.5706], ["P", "4e", 0.4927, 0.2195, 0.9686]], "relaxed_in": "r²SCAN", "starting_structure": "a calculated one from the Materials Project"}, "notes_on_the_results": {"notes": ["Band gap by G₀W₀: 1.87 eV, indirect, from a point near k = (0.2, 0, −0.38) to a point near k = (0.22, 0, −0.28). At their nearest, the two edges' k-points lie 0.10 Å⁻¹ apart. The least direct gap is 1.91 eV, at a point near k = (0.22, 0, −0.32). Other k-points, in another valley or along a flat band, lie so near an edge in energy that whether the gap is direct is too close to tell. Taken at face value, the conduction band is 0.03 eV higher at the zone-boundary point k = (0, 0.5, 0) than at a point near k = (0.22, 0, −0.28). Here k is in the reciprocal axes of the conventional cell.", "In HSE06, G₀W₀'s two edge states lie 2.07 eV apart. With bare exact exchange in place of HSE06's exchange and correlation they would lie 8.1 eV apart, so screening takes back 6.2 eV. The quasiparticles' weights Z are 0.77 at the top and 0.79 at the bottom.", "Convergence: 32 k-points, with the screening and the empty bands cut off at 100 eV, give an unconverged 1.71 eV between the final edge states. Extrapolating the mesh, from 12 and 32 points, changes that by 0.00 eV. The DFT code's own correction for the incomplete basis, taken from two further runs on that finer mesh, one without it and one with it and with the program's own choice of bands and screening cutoff, changes those states' separation by +0.16 eV. An edge lies between the mesh's points, where the correction is interpolated. The numerical error is about ±0.28 eV, mostly from the basis. That error's share from the basis isn't measured for this crystal, but is taken as 40% of the correction, and at least 0.25 eV.", "The compact d levels of Fe converge very slowly with the basis in GW, so where they form a band edge, the gap rests on the DFT code's correction for that basis, and may be off by a few tenths of an eV. If the gap lies between d levels of Fe, it is among the least sure in GW, and two starts can differ by over 0.5 eV."], "on_the_method": {"caveats": ["The compact d levels of Fe converge very slowly with the basis in GW, so where they form a band edge, the gap rests on the DFT code's correction for that basis, and may be off by a few tenths of an eV.", "An edge lies between the mesh's points, where the correction is interpolated. The numerical error is about ±0.28 eV, mostly from the basis. That error's share from the basis isn't measured for this crystal, but is taken as 40% of the correction, and at least 0.25 eV."], "uncertainty_of_the_calculation": {"band gap": "0.28 eV"}}}, "run_times": {"this_calculation": ["G₀W₀@HSE06 quasiparticle energies with their ground state, 2 runs (30 atoms, 1,088 bands, 100 eV screening cutoff): 99 s (6 k-points) and 3.8 min (12 k-points) on 16 vCPUs (Intel Xeon).", "G₀W₀@HSE06 quasiparticle energies with their ground state (30 atoms, 32 k-points, 1,088 bands, 100 eV screening cutoff): 2.6 min on 60 vCPUs (Intel Xeon).", "r²SCAN single point with band energies, 2 runs (30 atoms, 20 k-points, bands at 7 k-points): 11 to 18 s each on 4 vCPUs.", "G₀W₀@HSE06 quasiparticle energies without the basis correction, with their ground state (30 atoms, 32 k-points, 1,088 bands, 100 eV screening cutoff): 4.5 min on 60 vCPUs (Intel Xeon).", "G₀W₀@HSE06 quasiparticle energies with the basis correction, with their ground state (30 atoms, 32 k-points, 668 bands, 100 eV screening cutoff): 16 min on 60 vCPUs (Intel Xeon).", "Together these used 24 vCPU-hours."]}}